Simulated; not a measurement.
{"formula": "C7H13N3", "space_group": "P-1", "property": "relaxed structure and formation energy", "method": {"name": "r²SCAN+rVV10", "program": "dft", "known_error": "On molecular and organic crystals with hydrogen in our tests, none with a Hubbard U, it put 14 formation energies 0.1 eV per atom below their measured enthalpies, and made volumes 5% too small, on average. Its competing phases and elements may have used any of our builds. Put on one zero, their energies agreed within 0.13 meV per atom in nine of ten, but about one magnetic run in fifty ended in another state."}, "notes": ["The hull is built from a list of measured and predicted phases of these elements, in the same method. Most of those were relaxed by a learned potential and then loosely by DFT, which in a few left the potential's cell as it was.", "The formation energy leaves out zero-point energy, which matters with so much hydrogen, and in our tests those of compounds rich in N–H bonds lay 0.06 to 0.19 eV per atom below their measured enthalpies.", "The cohesive energy is relative to free atoms, and not to free molecules.", "An organic compound can lie far above the hull and still keep, since its bonds change only over high barriers.", "The groups are judged by their atoms' distances, and leave out bonds to metals.", "A label such as C1 counts that element's sites, in the structure's order.", "The formation energy is relative to graphite, H₂ molecules and N₂ molecules.", "Our list of phases has no other structure of this formula, so none was compared.", "In a crystal of molecules, the gap in r²SCAN+rVV10 was typically 35 to 45% narrower than by G₀W₀ in our tests."], "structure": {"cell": {"a": 5.659, "b": 8.366, "c": 8.379, "alpha": 68.2, "beta": 75.84, "gamma": 72.3}, "sites": [["C", "2i", 0.0134, 0.2732, 0.1567], ["C", "2i", 0.113, 0.255, 0.6725], ["C", "2i", 0.1683, 0.6679, 0.2991], ["C", "2i", 0.1768, 0.9507, 0.6772], ["C", "2i", 0.262, 0.657, 0.7733], ["C", "2i", 0.2769, 0.9643, 0.2107], ["C", "2i", 0.3067, 0.8006, 0.1616], ["H", "2i", 0.0629, 0.3362, 0.017], ["H", "2i", 0.1442, 0.2875, 0.2253], ["H", "2i", 0.1803, 0.2006, 0.799], ["H", "2i", 0.2026, 0.5499, 0.2611], ["H", "2i", 0.2403, 0.6252, 0.4222], ["H", "2i", 0.2096, 0.3591, 0.5901], ["H", "2i", 0.2387, 0.8415, 0.0373], ["H", "2i", 0.3532, 0.1325, 0.4991], ["H", "2i", 0.2821, 0.561, 0.7079], ["H", "2i", 0.3213, 0.9246, 0.3424], ["H", "2i", 0.376, 0.5895, 0.8793], ["H", "2i", 0.409, 0.0414, 0.1225], ["H", "2i", 0.5066, 0.7372, 0.1427], ["N", "2i", 0.0275, 0.0845, 0.197], ["N", "2i", 0.1898, 0.121, 0.5856], ["N", "2i", 0.3494, 0.8138, 0.6541]], "relaxed_in": "r²SCAN+rVV10", "before_relaxation": {"source": "a measured one from the Crystallography Open Database", "space_group": "P-1", "cell": {"a": 5.937, "b": 8.52, "c": 8.671, "alpha": 67.41, "beta": 73.54, "gamma": 71.57}, "sites": [["C", "2i", 0.0139, 0.2634, 0.1734], ["C", "2i", 0.1201, 0.25, 0.6892], ["C", "2i", 0.1503, 0.6713, 0.286], ["C", "2i", 0.181, 0.9553, 0.6792], ["C", "2i", 0.2534, 0.6669, 0.7599], ["C", "2i", 0.2609, 0.9591, 0.2142], ["C", "2i", 0.2951, 0.8024, 0.1613], ["H", "2i", 0.0611, 0.3276, 0.053], ["H", "2i", 0.1186, 0.2704, 0.2388], ["H", "2i", 0.1674, 0.1926, 0.801], ["H", "2i", 0.1848, 0.5726, 0.2445], ["H", "2i", 0.2019, 0.6262, 0.396], ["H", "2i", 0.2043, 0.3447, 0.6264], ["H", "2i", 0.2483, 0.843, 0.0502], ["H", "2i", 0.2611, 0.1561, 0.4905], ["H", "2i", 0.2704, 0.5902, 0.6951], ["H", "2i", 0.282, 0.9183, 0.3325], ["H", "2i", 0.3415, 0.601, 0.8541], ["H", "2i", 0.3868, 0.0219, 0.1438], ["H", "2i", 0.4668, 0.7432, 0.1484], ["N", "2i", 0.0231, 0.0814, 0.1989], ["N", "2i", 0.2, 0.1233, 0.5985], ["N", "2i", 0.3449, 0.8226, 0.6502]]}}, "values": {"formation_energy_eV_per_atom": -0.115, "energy_above_hull_meV_per_atom": 132, "cohesive_energy_eV_per_atom": 4.41, "band_gap_eV": 4.18, "gap_is_direct": false, "least_direct_gap_eV": 4.26, "density_g_per_cm3": 1.33, "volume_Å3_per_atom": 7.54, "magnetic_order": "none", "covalent_groups_of_non_metals_per_formula_unit": {"C7H13N3": 1}, "dimensions_of_bonding": 0, "is_polar": false, "nearest_neighbours_Å": {"H–N": 1.03, "C–H": 1.09, "C–N": 1.3}, "neighbours": {"C1, C2, C5 and C6": "2 H at 1.09 to 1.10 Å (107 to 109° apart), 1 N at 1.46 to 1.47 Å and 1 C at 1.52 to 1.54 Å (N–C–C 102 to 115°)", "C3 and C7": "2 H at 1.09 to 1.10 Å (107° apart) and 2 C at 1.52 Å (C–C–C 112 to 113°)", "C4": "3 N (1 at 1.30, 1 at 1.36 and 1 at 1.38 Å)", "H1, H2, H3, H4, H5, H6, H7, H9, H10, H11, H12 and H13": "1 C at 1.09 to 1.10 Å", "H8": "1 N at 1.03 Å, facing 1 N at 1.91 Å (N–H···N 171°)", "N1": "3 C (1 at 1.38 and 2 at 1.47 Å)", "N2": "1 H at 1.03 Å and 2 C at 1.36 and 1.46 Å (C–N–C 120°)", "N3": "2 C at 1.30 and 1.46 Å (106° apart)"}, "lowest_mixture_of_other_formulas": [{"formula": "NH3", "space_group": "P2_13", "share_of_atoms": 0.522, "formation_energy_eV_per_atom": -0.365, "structure_is_from": "the Materials Project"}, {"formula": "C", "share_of_atoms": 0.261}, {"formula": "CH4", "space_group": "I-43m", "share_of_atoms": 0.217, "formation_energy_eV_per_atom": -0.258, "structure_is_from": "the Materials Project"}], "energy_above_that_mixture_meV_per_atom": 132}, "measured": ["Measured at 213 K: a = 5.937 Å, b = 8.520 Å, c = 8.671 Å, α = 67.41°, β = 73.54° and γ = 71.57° (Cotton et al., Dalton transactions, 2006; COD 7007667). The relaxed volume is 8.1% smaller. In the measured cell, the relaxed fractional coordinates put every atom but H within 0.17 Å of its measured place, and every H within 0.54 Å. A measured place of H is often rough, above all where it was found with X-rays, which hardly see H and put it too near the atom that it is bonded to.", "Measured: volume 8.21 Å³/atom (213 K, diffraction)."], "notes_on_the_results": {"notes": ["DFT reaches this structure both by itself and after a learned potential has taken the relaxation's first steps. No distortion of lower symmetry was looked for, except any that an order of spins or orbitals brings, so the crystal may be unstable against one.", "Its volume ends 8% smaller than in the measured structure from which it began. The calculation leaves out thermal and zero-point expansion.", "The strongest bonds, judged by their lengths, form separate C₇H₁₃N₃ groups, and the shortest contact between those is H–N at 1.91 Å. Between atoms other than H it is N–N at 2.94 Å.", "No moments survive from a start with parallel spins.", "The band gap is indirect, from Γ to the zone-boundary point k = (0, 0.5, 0). The least direct gap lies at the zone-boundary point k = (0, 0.5, 0). Here k is in the reciprocal axes of the conventional cell."]}, "run_times": {"relaxation_and_ground_state": ["The learned potential PET-MAD, first guess at the structure, which DFT may not use (46 atoms): 2.3 min on 4 vCPUs (AMD EPYC).", "r²SCAN+rVV10 single point, 2 runs (46 atoms, 24 k-points, spin-polarised): 8 to 11 s each on 16 vCPUs (AMD EPYC).", "r²SCAN+rVV10 relaxation, 5 runs (46 atoms): from 8 s (36 k-points, 2 steps) to 25 s (24 k-points, 15 steps) on 16 vCPUs (AMD EPYC), summing to 74 s.", "r²SCAN+rVV10 single point with band energies, 3 runs (46 atoms, 36 k-points): from 7 s (bands at 15 k-points) to 10 s (bands at 140 k-points) on 16 vCPUs (AMD EPYC), summing to 25 s.", "Together these used 41 vCPU-minutes."]}}